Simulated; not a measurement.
{"formula": "RbB3O5", "space_group": "P2_12_12_1", "property": "electric field gradients and quadrupole couplings", "method": {"name": "r²SCAN", "program": "dft", "known_error": "In our tests on 74 crystals, 83 quadrupole couplings of various elements lay typically 10% from the measured ones, and within 25% four times in five, though small ones can be far off."}, "notes": ["The gradients are for atoms at rest. Vzz is the tensor's principal value of largest size. A coupling is the size of eQVzz/h, for the isotope's tabulated quadrupole moment Q (Stone, IAEA, INDC(NDS)-0833, 2021). A site's number counts its element's sites in the structure's order.", "The remaining notes are on the crystal's structure and ground state.", "The gap in r²SCAN is typically 20 to 30% too narrow, by our tests."], "caution": "Some of these results are doubtful; see the notes after them.", "values": {"sites": {"Rb": {"Vzz_1e21_V_per_m2": 5.47, "asymmetry": 0.19, "isotope": "87Rb", "quadrupole_coupling_size_MHz": 17.6, "highest_NQR_line_MHz": 8.87}, "B1": {"Vzz_1e21_V_per_m2": 2.75, "asymmetry": 0.25, "Vzz_axis": "at 89° to its shortest bond (to O)", "isotope": "11B", "quadrupole_coupling_size_MHz": 2.7, "highest_NQR_line_MHz": 1.37}, "B2": {"Vzz_1e21_V_per_m2": 0.127, "asymmetry": 0.9, "Vzz_axis": "at 50° to its shortest bond (to O)", "isotope": "11B", "quadrupole_coupling_size_MHz": 0.125, "highest_NQR_line_MHz": 0.07}, "B3": {"Vzz_1e21_V_per_m2": 2.56, "asymmetry": 0.32, "Vzz_axis": "at 88° to its shortest bond (to O)", "isotope": "11B", "quadrupole_coupling_size_MHz": 2.51, "highest_NQR_line_MHz": 1.28}, "O1": {"Vzz_1e21_V_per_m2": 8.14, "asymmetry": 0.14, "isotope": "17O", "quadrupole_coupling_size_MHz": 5.04, "highest_NQR_line_MHz": 1.51}, "O2": {"Vzz_1e21_V_per_m2": 7.97, "asymmetry": 0.23, "isotope": "17O", "quadrupole_coupling_size_MHz": 4.93, "highest_NQR_line_MHz": 1.46}, "O3": {"Vzz_1e21_V_per_m2": 7.48, "asymmetry": 0.36, "isotope": "17O", "quadrupole_coupling_size_MHz": 4.63, "highest_NQR_line_MHz": 1.36}, "O4": {"Vzz_1e21_V_per_m2": 8.52, "asymmetry": 0.46, "isotope": "17O", "quadrupole_coupling_size_MHz": 5.28, "highest_NQR_line_MHz": 1.52}, "O5": {"Vzz_1e21_V_per_m2": -9.61, "asymmetry": 0.97, "isotope": "17O", "quadrupole_coupling_size_MHz": 5.95, "highest_NQR_line_MHz": 1.58}}}, "structure": {"cell": {"a": 5.387, "b": 8.212, "c": 10.167}, "sites": [["Rb", "4a", 0.005, 0.2047, 0.133], ["B", "4a", 0.0396, 0.9421, 0.8144], ["B", "4a", 0.0943, 0.1554, 0.6486], ["B", "4a", 0.2037, 0.6139, 0.0361], ["O", "4a", 0.0579, 0.5523, 0.9394], ["O", "4a", 0.0619, 0.7811, 0.79], ["O", "4a", 0.1408, 0.4993, 0.5989], ["O", "4a", 0.1975, 0.771, 0.0775], ["O", "4a", 0.1946, 0.0491, 0.752]], "relaxed_in": "r²SCAN", "starting_structure": "a calculated one from the Materials Project"}, "ground_state": {"method": "r²SCAN", "program": "dft", "energy_above_hull_meV_per_atom": 0, "magnetic_order": "none"}, "notes_on_the_results": {"notes": ["By Löwdin's projections, B1's p orbital along the axis of Vzz holds 0.50 electrons, and the two across it 0.62 each on average; B2's p orbital along the axis of Vzz holds 0.58 electrons, and the two across it 0.58 each on average; B3's p orbital along the axis of Vzz holds 0.52 electrons, and the two across it 0.62 each on average. These counts move charge from anions to cations, so they compare only between sites with like neighbours, and to about 0.03 electron. In our tests an imbalance of under 0.2 electron followed the gradient poorly.", "Where the asymmetry is near 1, Vzz's sign and axis say little."]}, "run_times": {"this_property": ["r²SCAN single point with electric field gradients (36 atoms, 90 k-points): 13 s on 16 vCPUs (AMD EPYC).", "r²SCAN single point (36 atoms, 90 k-points): 24 s on 16 vCPUs (AMD EPYC).", "Together these used 9.9 vCPU-minutes."]}}